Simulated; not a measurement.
{"formula": "Cs3GaSe3", "space_group": "P2_1/c", "property": "electric field gradients and quadrupole couplings", "method": {"name": "r²SCAN+rVV10", "program": "dft", "known_error": "In our tests on 74 crystals, 83 quadrupole couplings of various elements lay typically 10% from the measured ones, and within 25% four times in five, though small ones can be far off."}, "notes": ["The gradients are for atoms at rest. Vzz is the tensor's principal value of largest size. A coupling is the size of eQVzz/h, for the isotope's tabulated quadrupole moment Q (Stone, IAEA, INDC(NDS)-0833, 2021). A site's number counts its element's sites in the structure's order.", "The remaining notes are on the crystal's structure and ground state.", "The gap in r²SCAN+rVV10 is typically 20 to 30% too narrow, by our tests."], "caution": "Some of these results are doubtful; see the notes after them.", "values": {"sites": {"Cs1": {"Vzz_1e21_V_per_m2": 4.98, "asymmetry": 0.61, "isotope": "133Cs", "quadrupole_coupling_size_MHz": 0.413, "highest_NQR_line_MHz": 0.085}, "Cs2": {"Vzz_1e21_V_per_m2": 7.98, "asymmetry": 0.88, "isotope": "133Cs", "quadrupole_coupling_size_MHz": 0.662, "highest_NQR_line_MHz": 0.13}, "Cs3": {"Vzz_1e21_V_per_m2": -4.59, "asymmetry": 0.99, "isotope": "133Cs", "quadrupole_coupling_size_MHz": 0.381, "highest_NQR_line_MHz": 0.073}, "Ga": {"Vzz_1e21_V_per_m2": 4.99, "asymmetry": 0.51, "Vzz_axis": "at 85° to its shortest bond (to Se)", "isotope": "69Ga", "quadrupole_coupling_size_MHz": 20.6, "highest_NQR_line_MHz": 10.7}, "Se1": {"Vzz_1e21_V_per_m2": 23.8, "asymmetry": 0.36}, "Se2": {"Vzz_1e21_V_per_m2": -20.4, "asymmetry": 0.65}, "Se3": {"Vzz_1e21_V_per_m2": 25.1, "asymmetry": 0.19}}}, "structure": {"cell": {"a": 8.475, "b": 13.57, "c": 11.113, "beta": 125.89}, "sites": [["Cs", "4e", 0.1198, 0.1274, 0.4903], ["Cs", "4e", 0.1434, 0.0813, 0.8838], ["Cs", "4e", 0.3719, 0.6885, 0.5846], ["Ga", "4e", 0.4299, 0.0583, 0.3392], ["Se", "4e", 0.147, 0.1608, 0.1956], ["Se", "4e", 0.3643, 0.6065, 0.8925], ["Se", "4e", 0.3896, 0.5592, 0.2632]], "relaxed_in": "r²SCAN+rVV10", "starting_structure": "a calculated one from the Materials Project"}, "ground_state": {"method": "r²SCAN+rVV10", "program": "dft", "energy_above_hull_meV_per_atom": 0, "magnetic_order": "none"}, "notes_on_the_results": {"notes": ["By Löwdin's projections, Ga's p orbital along the axis of Vzz holds 0.57 electrons, and the two across it 0.60 each on average. These counts move charge from anions to cations, so they compare only between sites with like neighbours, and to about 0.03 electron. In our tests an imbalance of under 0.2 electron followed the gradient poorly.", "Where the asymmetry is near 1, Vzz's sign and axis say little."]}, "run_times": {"this_property": ["r²SCAN+rVV10 single point with electric field gradients (28 atoms, 40 k-points): 22 s on 16 vCPUs (AMD EPYC).", "r²SCAN+rVV10 single point (28 atoms, 40 k-points): 72 s on 16 vCPUs (Intel Xeon).", "Together these used 25 vCPU-minutes."]}}